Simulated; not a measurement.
{"series": "added Br, on bare NiAl(110)", "what_changes": "the coverage", "about": "These values are gathered from the members' own records, and the series may have further members that aren't given here. A pair of members is compared in the methods that have both. The methods disagree on it if two put it in opposite orders, each by more than any stated margin, and it's otherwise too close to tell if one is within that margin. Signs are counted likewise. A percentage is null where the mean size is within the margin. Agreement between methods doesn't show that they're right.", "quantities": [{"quantity": "the mean energy of 1/2 Br₂(g) → Br(surface), in eV", "methods_and_checks": ["r²SCAN+rVV10, on the lowest structures that a search on learned potentials and DFT's relaxations found. A mean or a change counts from the starting surface. RPBE and rev-vdW-DF2 are single points on the r²SCAN+rVV10 structures and lattice, and of those only rev-vdW-DF2 has dispersion. The cell keeps the untreated lattice, so a modified layer can be strained. Energies have no zero-point, thermal or spin–orbit terms, and none is a barrier. Against measurements, r²SCAN+rVV10 overbound atoms on metals by a mean 12% of their bonds (28% for halogens), where RPBE erred by 5%, and its shifts of levels were off by 38%. Both missed our marks."], "members": [{"member": "1.1 per nm², or 1/8 for each (1×1) cell of the unreconstructed face", "note": "The added atoms lie on the surface, and break none of its back bonds.", "r²SCAN+rVV10": -1.92, "RPBE": -1.23, "rev-vdW-DF2": -1.68}, {"member": "4.3 per nm², or 1/2 for each (1×1) cell of the unreconstructed face", "note": "The added atoms lie on the surface, and break none of its back bonds.", "r²SCAN+rVV10": -1.96, "RPBE": -1.23, "rev-vdW-DF2": -1.7}, {"member": "8.7 per nm², or 1 for each (1×1) cell of the unreconstructed face", "note": "The added atoms lie on the surface, and break none of its back bonds.", "r²SCAN+rVV10": -1.9, "RPBE": -1.13, "rev-vdW-DF2": -1.68}, {"member": "13.0 per nm², or 3/2 for each (1×1) cell of the unreconstructed face", "note": "Back bonds broken in the cell: 14. Added atoms that lie beneath a neighbour: 5. Atoms other than H, N, O, S and halogens that lie over 1.2 Å from the starting places that they best match: 2 Al (up to 6.3 Å; 2 lifted by over 1.5 Å, and at most 5.9) and 1 Ni (up to 2.4 Å). New bonds among the surface's own atoms: 3 Ni–Ni.", "r²SCAN+rVV10": -1.68, "RPBE": -1.14, "rev-vdW-DF2": -1.51}, {"member": "17.3 per nm², or 2 for each (1×1) cell of the unreconstructed face", "note": "Back bonds broken in the cell: 22. Added atoms that lie beneath a neighbour: 5. Atoms other than H, N, O, S and halogens that lie over 1.2 Å from the starting places that they best match: 3 Al (up to 6.6 Å; 3 lifted by over 1.5 Å, and at most 6.2) and 2 Ni (up to 2.6 Å). New bonds among the surface's own atoms: 5 Ni–Ni and 1 Al–Ni. Its own record lists a doubt.", "r²SCAN+rVV10": -1.57, "RPBE": -1.0, "rev-vdW-DF2": -1.41}], "agreement": {"margin": 0.03, "all methods": {"on_each_member's_sign": {"agree": 5, "disagree": 0}, "on_each_pair's_order": {"agree": 6, "disagree": 0, "too_close_to_tell": 4}}, "RPBE against r²SCAN+rVV10": {"on_each_member's_sign": {"agree": 5, "disagree": 0}, "on_each_pair's_order": {"agree": 7, "disagree": 0, "too_close_to_tell": 3}, "mean_difference": 0.66, "mean_absolute_difference_as_percent_of_the_mean_size": 36.5, "mean_absolute_difference_in_changes_between_members_as_percent_of_their_mean_size": 60.8}, "rev-vdW-DF2 against r²SCAN+rVV10": {"on_each_member's_sign": {"agree": 5, "disagree": 0}, "on_each_pair's_order": {"agree": 7, "disagree": 0, "too_close_to_tell": 3}, "mean_difference": 0.21, "mean_absolute_difference_as_percent_of_the_mean_size": 11.6, "mean_absolute_difference_in_changes_between_members_as_percent_of_their_mean_size": 26.5}}}, {"quantity": "the change of the work function, in eV", "methods_and_checks": [{"for": ["1.1 per nm², or 1/8 for each (1×1) cell of the unreconstructed face", "4.3 per nm², or 1/2 for each (1×1) cell of the unreconstructed face", "8.7 per nm², or 1 for each (1×1) cell of the unreconstructed face"], "about": "r²SCAN+rVV10, on the lowest structures that a search on learned potentials and DFT's relaxations found. A mean or a change counts from the starting surface. RPBE and rev-vdW-DF2 are single points on the r²SCAN+rVV10 structures and lattice, and of those only rev-vdW-DF2 has dispersion. The cell keeps the untreated lattice, so a modified layer can be strained. Energies have no zero-point, thermal or spin–orbit terms, and none is a barrier. Against measurements, r²SCAN+rVV10 overbound atoms on metals by a mean 12% of their bonds (28% for halogens), where RPBE erred by 5%, and its shifts of levels were off by 38%. Both missed our marks."}, {"for": ["13.0 per nm², or 3/2 for each (1×1) cell of the unreconstructed face", "17.3 per nm², or 2 for each (1×1) cell of the unreconstructed face"], "about": "r²SCAN+rVV10, on the lowest structures that a search on learned potentials and DFT's relaxations found. A mean or a change counts from the starting surface. RPBE and rev-vdW-DF2 are single points on the r²SCAN+rVV10 structures and lattice, and of those only rev-vdW-DF2 has dispersion. The cell keeps the untreated lattice, so a modified layer can be strained. Energies have no zero-point, thermal or spin–orbit terms, and none is a barrier. Against measurements, r²SCAN+rVV10 overbound atoms on metals by a mean 12% of their bonds (28% for halogens), where RPBE erred by 5%, and its shifts of levels were off by 38%. Both missed our marks. A rebuilt layer's shift of levels depends on the structure that its search ended in, which all the methods share. In 76 such layers a second search moved it by a mean 22% (0.24 eV) in r²SCAN+rVV10, and by up to 2 eV, with a change of sign. It moved 78 plain overlayers' shifts by a mean 4%, and seven of those by 0.05 to 0.5 eV."}], "members": [{"member": "1.1 per nm², or 1/8 for each (1×1) cell of the unreconstructed face", "r²SCAN+rVV10": -0.13, "RPBE": -0.11, "rev-vdW-DF2": -0.1}, {"member": "4.3 per nm², or 1/2 for each (1×1) cell of the unreconstructed face", "r²SCAN+rVV10": -0.49, "RPBE": -0.43, "rev-vdW-DF2": -0.39}, {"member": "8.7 per nm², or 1 for each (1×1) cell of the unreconstructed face", "r²SCAN+rVV10": -0.16, "RPBE": -0.17, "rev-vdW-DF2": -0.11}, {"member": "13.0 per nm², or 3/2 for each (1×1) cell of the unreconstructed face", "r²SCAN+rVV10": 1.34, "RPBE": 1.33, "rev-vdW-DF2": 1.3}, {"member": "17.3 per nm², or 2 for each (1×1) cell of the unreconstructed face", "note": "Its own record lists a doubt.", "r²SCAN+rVV10": 2.06, "RPBE": 1.98, "rev-vdW-DF2": 1.93}], "agreement": {"margin": 0.03, "all methods": {"on_each_member's_sign": {"agree": 5, "disagree": 0}, "on_each_pair's_order": {"agree": 9, "disagree": 0, "too_close_to_tell": 1}}, "RPBE against r²SCAN+rVV10": {"on_each_member's_sign": {"agree": 5, "disagree": 0}, "on_each_pair's_order": {"agree": 9, "disagree": 0, "too_close_to_tell": 1}, "mean_difference": -0.004, "mean_absolute_difference_as_percent_of_the_mean_size": 4.3, "mean_absolute_difference_in_changes_between_members_as_percent_of_their_mean_size": 4.7}, "rev-vdW-DF2 against r²SCAN+rVV10": {"on_each_member's_sign": {"agree": 5, "disagree": 0}, "on_each_pair's_order": {"agree": 9, "disagree": 0, "too_close_to_tell": 1}, "mean_difference": 0.002, "mean_absolute_difference_as_percent_of_the_mean_size": 8.4, "mean_absolute_difference_in_changes_between_members_as_percent_of_their_mean_size": 8.3}}}, {"quantity": "the energy to take off Ni(g), in eV", "methods_and_checks": ["r²SCAN+rVV10. Each value is one local removal from the lowest structure that a search found, with ligands from within 5 Å. What stays behind was only relaxed, so a value is an upper bound, and can jump by several eV between members with the atom that was within reach and how well its hole heals. All the methods share those structures, so their agreement doesn't make such a jump a trend in etching. None has been checked against a measurement. RPBE and rev-vdW-DF2 are single points on the r²SCAN+rVV10 structures and lattice, and of those only rev-vdW-DF2 has dispersion. The cell keeps the untreated lattice, so a modified layer can be strained. Energies have no zero-point, thermal or spin–orbit terms, and none is a barrier."], "members": [{"member": "1.1 per nm², or 1/8 for each (1×1) cell of the unreconstructed face", "note": "Bonds cut: 6 Al–Ni and 1 Ni–Br.", "r²SCAN+rVV10": 5.49, "RPBE": 4.83, "rev-vdW-DF2": 5.54}, {"member": "4.3 per nm², or 1/2 for each (1×1) cell of the unreconstructed face", "note": "Bonds cut: 6 Al–Ni and 1 Ni–Br.", "r²SCAN+rVV10": 5.56, "RPBE": 4.82, "rev-vdW-DF2": 5.57}, {"member": "8.7 per nm², or 1 for each (1×1) cell of the unreconstructed face", "note": "Bonds cut: 1 Ni–Ni, 6 Al–Ni and 1 Ni–Br.", "r²SCAN+rVV10": 5.36, "RPBE": 4.66, "rev-vdW-DF2": 5.45}, {"member": "13.0 per nm², or 3/2 for each (1×1) cell of the unreconstructed face", "note": "Bonds cut: 5 Al–Ni, 1 Ni–Ni and 1 Ni–Br.", "r²SCAN+rVV10": 5.19, "RPBE": 4.44, "rev-vdW-DF2": 5.25}, {"member": "17.3 per nm², or 2 for each (1×1) cell of the unreconstructed face", "note": "Bonds cut: 5 Al–Ni and 2 Ni–Br. Its own record lists a doubt.", "r²SCAN+rVV10": 4.96, "RPBE": 4.21, "rev-vdW-DF2": 4.99}], "agreement": {"margin": 0.03, "all methods": {"on_each_member's_sign": {"agree": 5, "disagree": 0}, "on_each_pair's_order": {"agree": 9, "disagree": 0, "too_close_to_tell": 1}}, "RPBE against r²SCAN+rVV10": {"on_each_member's_sign": {"agree": 5, "disagree": 0}, "on_each_pair's_order": {"agree": 9, "disagree": 0, "too_close_to_tell": 1}, "mean_difference": -0.72, "mean_absolute_difference_as_percent_of_the_mean_size": 13.6, "mean_absolute_difference_in_changes_between_members_as_percent_of_their_mean_size": 15.3}, "rev-vdW-DF2 against r²SCAN+rVV10": {"on_each_member's_sign": {"agree": 5, "disagree": 0}, "on_each_pair's_order": {"agree": 9, "disagree": 0, "too_close_to_tell": 1}, "mean_difference": 0.048, "mean_absolute_difference_as_percent_of_the_mean_size": 0.9, "mean_absolute_difference_in_changes_between_members_as_percent_of_their_mean_size": 12.7}}}, {"quantity": "the energy to take off NiBr₂(g), in eV", "methods_and_checks": ["r²SCAN+rVV10. Each value is one local removal from the lowest structure that a search found, with ligands from within 5 Å. What stays behind was only relaxed, so a value is an upper bound, and can jump by several eV between members with the atom that was within reach and how well its hole heals. All the methods share those structures, so their agreement doesn't make such a jump a trend in etching. None has been checked against a measurement. RPBE and rev-vdW-DF2 are single points on the r²SCAN+rVV10 structures and lattice, and of those only rev-vdW-DF2 has dispersion. The cell keeps the untreated lattice, so a modified layer can be strained. Energies have no zero-point, thermal or spin–orbit terms, and none is a barrier."], "members": [{"member": "4.3 per nm², or 1/2 for each (1×1) cell of the unreconstructed face", "note": "Bonds cut: 6 Al–Ni, 3 Ni–Br and 2 Al–Br. It had 1 of its 2 ligands, and took 1 from other atoms.", "r²SCAN+rVV10": 4.72, "RPBE": 3.21, "rev-vdW-DF2": 4.68}, {"member": "8.7 per nm², or 1 for each (1×1) cell of the unreconstructed face", "note": "Bonds cut: 3 Ni–Br, 4 Al–Br, 6 Al–Ni and 1 Ni–Ni. It had 1 of its 2 ligands, but by the net change it left 1 of those behind, and took 2 from other atoms.", "r²SCAN+rVV10": 4.23, "RPBE": 2.37, "rev-vdW-DF2": 4.3}, {"member": "13.0 per nm², or 3/2 for each (1×1) cell of the unreconstructed face", "note": "Bonds cut: 4 Al–Ni, 1 Ni–Ni, 1 Ni–Br and 2 Al–Br. It had 1 of its 2 ligands, but by the net change it left 1 of those behind, and took 2 from other atoms.", "r²SCAN+rVV10": 3.55, "RPBE": 2.89, "rev-vdW-DF2": 3.7}, {"member": "17.3 per nm², or 2 for each (1×1) cell of the unreconstructed face", "note": "Bonds cut: 4 Al–Ni, 1 Ni–Ni and 2 Al–Br. It had 1 of its 2 ligands, and took 1 from other atoms. Its own record lists a doubt.", "r²SCAN+rVV10": 2.73, "RPBE": 0.91, "rev-vdW-DF2": 2.95}], "agreement": {"margin": 0.03, "all methods": {"on_each_member's_sign": {"agree": 4, "disagree": 0}, "on_each_pair's_order": {"agree": 5, "disagree": 1}}, "RPBE against r²SCAN+rVV10": {"on_each_member's_sign": {"agree": 4, "disagree": 0}, "on_each_pair's_order": {"agree": 5, "disagree": 1}, "mean_difference": -1.46, "mean_absolute_difference_as_percent_of_the_mean_size": 38.4, "mean_absolute_difference_in_changes_between_members_as_percent_of_their_mean_size": 58.8}, "rev-vdW-DF2 against r²SCAN+rVV10": {"on_each_member's_sign": {"agree": 4, "disagree": 0}, "on_each_pair's_order": {"agree": 6, "disagree": 0}, "mean_difference": 0.1, "mean_absolute_difference_as_percent_of_the_mean_size": 3.2, "mean_absolute_difference_in_changes_between_members_as_percent_of_their_mean_size": 12.9}}}, {"quantity": "the energy to take off AlBr₃(g), in eV", "methods_and_checks": ["r²SCAN+rVV10. Each value is one local removal from the lowest structure that a search found, with ligands from within 5 Å. What stays behind was only relaxed, so a value is an upper bound, and can jump by several eV between members with the atom that was within reach and how well its hole heals. All the methods share those structures, so their agreement doesn't make such a jump a trend in etching. None has been checked against a measurement. RPBE and rev-vdW-DF2 are single points on the r²SCAN+rVV10 structures and lattice, and of those only rev-vdW-DF2 has dispersion. The cell keeps the untreated lattice, so a modified layer can be strained. Energies have no zero-point, thermal or spin–orbit terms, and none is a barrier."], "members": [{"member": "4.3 per nm², or 1/2 for each (1×1) cell of the unreconstructed face", "note": "Bonds cut: 6 Al–Ni, 6 Ni–Br and 3 Al–Br. It had none of its 3 ligands, and took 3 from other atoms.", "r²SCAN+rVV10": 3.87, "RPBE": 1.56, "rev-vdW-DF2": 3.17}, {"member": "8.7 per nm², or 1 for each (1×1) cell of the unreconstructed face", "note": "Bonds cut: 6 Al–Ni, 3 Ni–Br and 4 Al–Br. It had 2 of its 3 ligands, and took 1 from other atoms.", "r²SCAN+rVV10": 2.62, "RPBE": 0.0, "rev-vdW-DF2": 2.17}, {"member": "13.0 per nm², or 3/2 for each (1×1) cell of the unreconstructed face", "note": "Bonds cut: 1 Al–Br. It had 3 of its 3 ligands already.", "r²SCAN+rVV10": 0.84, "RPBE": 0.0, "rev-vdW-DF2": 0.74}, {"member": "17.3 per nm², or 2 for each (1×1) cell of the unreconstructed face", "note": "Bonds cut: 2 Al–Br. It had 3 of its 3 ligands already. Its own record lists a doubt.", "r²SCAN+rVV10": 0.83, "RPBE": -1.14, "rev-vdW-DF2": 0.64}], "agreement": {"margin": 0.03, "all methods": {"on_each_member's_sign": {"agree": 1, "disagree": 1, "too_close_to_tell": 2}, "on_each_pair's_order": {"agree": 4, "disagree": 0, "too_close_to_tell": 2}}, "RPBE against r²SCAN+rVV10": {"on_each_member's_sign": {"agree": 1, "disagree": 1, "too_close_to_tell": 2}, "on_each_pair's_order": {"agree": 4, "disagree": 0, "too_close_to_tell": 2}, "mean_difference": -1.94, "mean_absolute_difference_as_percent_of_the_mean_size": 94.9, "mean_absolute_difference_in_changes_between_members_as_percent_of_their_mean_size": 52.1}, "rev-vdW-DF2 against r²SCAN+rVV10": {"on_each_member's_sign": {"agree": 4, "disagree": 0}, "on_each_pair's_order": {"agree": 5, "disagree": 0, "too_close_to_tell": 1}, "mean_difference": -0.36, "mean_absolute_difference_as_percent_of_the_mean_size": 17.6, "mean_absolute_difference_in_changes_between_members_as_percent_of_their_mean_size": 18.9}}}]}